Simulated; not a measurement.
{"formula": "Ba2NpSe4", "space_group": "Pbam", "property": "refractive index and optical absorption", "method": {"name": "r²SCAN+rVV10 by independent particles, moved to HSE06's gap, without excitons, local fields, phonons or spin–orbit coupling", "program": "dft", "known_error": "We have no test on magnets, and in our tests on 54 other crystals with direct gaps over 1.2 eV, it missed the refractive index measured below the gap by 3% on average."}, "notes": ["In a magnet one shift for all transitions is crude, and those within an ion's own shell, which colour many such crystals, are missing. With Np, spin–orbit coupling could lower the edge by anything from almost nothing to about 1.2 eV, and no value from this spectrum is corrected for that. If p, d or f levels of Np form a band edge, spin–orbit coupling mixes them, which can brighten a weak or forbidden transition, though not one that parity forbids. r²SCAN+rVV10 misplaces the f levels of Np, so the transitions from or to them are unreliable.", "Spin–orbit coupling, which is left out, splits a partly filled f shell, and may change the gap and this spectrum markedly.", "The onsets share the error of HSE06's gap. We have no test on such magnets, and in our tests on four magnetic dioxides of actinides HSE06 missed the measured gap by 0.3 eV on average.", "Coordinates of k are in the reciprocal axes of the conventional cell.", "The remaining notes are on the crystal's structure and ground state.", "A partly filled 5f shell has several states in r²SCAN, and a calculation can end in one that is up to 0.1 eV per atom above the lowest, with another gap and another ranking of the magnetic orders.", "The ground state's moments on neptunium are the spins alone, without the orbital moments that spin–orbit coupling brings. The real moments on neptunium, and their order, may be quite different, or they may vanish.", "r²SCAN puts the filled 5f levels of neptunium too high and the empty ones too low, so the real gap may be much wider than r²SCAN's.", "r²SCAN+rVV10 can choose the wrong magnetic order, or give one to a crystal that really has none."], "caution": "Some of these results are doubtful; see the notes after them.", "structure": {"cell": {"a": 8.039, "b": 12.78, "c": 4.469}, "sites": [["Ba", "4g", 0.083, 0.3199, 0], ["Np", "2b", 0, 0, 0.5], ["Se", "4g", 0.2176, 0.0524, 0], ["Se", "4h", 0.1316, 0.8003, 0.5]], "relaxed_in": "r²SCAN+rVV10", "starting_structure": "a calculated one from the Alexandria database"}, "values": {"refractive_index_at_long_wavelengths": 2.37, "electronic_permittivity": 5.61, "refractive_index_at_589_nm": 2.6, "refractive_index_at_589_nm_by_polarisation": {"along a": 2.52, "along b": 2.63, "along c": 2.65}, "birefringence_at_long_wavelengths": 0.066, "birefringence_at_589_nm": 0.128, "abbe_number": null, "onset_of_direct_absorption_at_1_per_μm_eV": 2.16, "onset_above_band_gap_eV": 0.21, "onset_of_direct_absorption_at_10_per_μm_eV": 3.03, "direct_absorption_at_589_nm_per_μm": 0.12, "efficiency_of_an_ideal_solar_cell_0.5_μm_thick_by_direct_absorption_percent": 16.1}, "ground_state": {"method": "r²SCAN+rVV10", "program": "dft", "energy_above_hull_meV_per_atom": 8, "magnetic_order": "ferromagnetic", "kind_of_order_is_decided_in_this_method": false}, "notes_on_the_results": {"notes": ["Every transition is moved up by 0.96 eV, which makes the least direct gap 2.06 eV, as in HSE06. The band gap in HSE06 is 1.95 eV, and without a phonon or the flip of a spin nothing is absorbed between the two.", "The transition across r²SCAN+rVV10's least direct gap, at the zone-boundary point k = (0.5, 0.5, 0.5), is forbidden or nearly so: its Kane energy 2|p|²/m is under 0.01 eV. The first transition at that point whose mean Kane energy is 1 eV or more lies 1.93 eV higher.", "The polarisations' onsets lie close together: their spread, from where one reaches 1 per μm to where all do, is 0.06 eV.", "Up to 9 eV, the mean ε₂, smoothed by 0.1 eV, has peaks of 6.1 at 5.3 eV and 7.4 at 7.8 eV.", "Light of 589 nm lies above the direct gap, so the index there is the real part of a complex one, which we haven't tested and which can change fast with the wavelength. The mean index rises by 0.1625 from 656 to 486 nm, for an Abbe number of 9.9, which doesn't count, since the crystal absorbs at or near those wavelengths.", "Sunlight (AM1.5G) offers 15.8 mA/cm² above the band gap of 1.95 eV, of which a film 500 nm thick on a mirror, with no reflection at its front, absorbs 10.7 by direct transitions. With only the radiative loss of a perfect absorber with that gap, a film's efficiency would be 16.1%.", "The remaining notes are on the crystal's structure and ground state.", "The magnetic order is undecided, since the states that were compared may fill their orbitals differently."]}, "run_times": {"this_property": ["HSE06 single point with band energies, 2 runs (14 atoms, 20 k-points, bands at 8 k-points, spin-polarised): 5.9 to 17 min each on 16 vCPUs.", "PBEsol+U single point, 2 runs (14 atoms, 6 k-points, spin-polarised): 26 to 74 s each on 4 vCPUs (Intel Xeon).", "PBEsol+U search for the lowest filling of the orbitals (14 atoms, 6 k-points, spin-polarised, light settings): 6.9 min on 4 vCPUs (Intel Xeon).", "r²SCAN+rVV10 single point with independent-particle optics, 2 runs (14 atoms, 108 k-points, spin-polarised): 6.3 min (1 k-point for the optics, 68 empty bands) and 23 min (124 empty bands, k·p interpolation between the k-points) on 16 vCPUs.", "Together these used 14 vCPU-hours."]}}